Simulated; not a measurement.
{"formula": "SrCo2P2N", "space_group": "I4/mmm", "property": "optical response and colour of a metal", "method": {"name": "r²SCAN", "program": "dft", "known_error": "In our tests on 21 metals, its reflectance near 633 nm missed the measured one by 4 percentage points in the median, but by 19 to 28 in copper, TiN and AuAl₂, and in an earlier test by 38 in VN."}, "notes": ["The spectrum is that of independent particles, without local fields or spin–orbit coupling. The free electrons' damping isn't calculated, but taken as 0.1 eV. The transitions between bands are smeared by 0.1 eV, and their lifetimes, which would smooth peaks and dips, are left out.", "A reflectance is a flat surface's at normal incidence, and the colour is that of its mirror reflection in daylight. They and ε are means over polarisations. The film is free-standing and has that mean ε, and the sunlight is AM1.5G. The sphere is far smaller than the wavelength, and a value for a range is a mean over photon energy. The dip is the lowest clear local minimum from 390 to 750 nm, and its place is only rough.", "These are the figures of the magnetic order that is given, and can change much with that order. The plasma energy and colour can be far off if the moments are false.", "The lowest plasmon is taken as the first energy at which ε₁ rises through zero with an ε₂ under 2, or under 5 if that zero is sharp. The strongest peak of energy loss can lie far higher. Over 8 eV ε₁ often grazes zero, so the plasmon can be many eV wide, and another zero could have counted. Its energy hasn't been tested against measurement."], "caution": "The crystal's structure or ground state is in some doubt; see the notes after the results.", "structure": {"cell": {"a": 3.762, "c": 11.327}, "sites": [["Sr", "2a", 0, 0, 0], ["Co", "4d", 0, 0.5, 0.25], ["P", "4e", 0, 0, 0.3492], ["N", "2b", 0, 0, 0.5]], "relaxed_in": "r²SCAN", "starting_structure": "a calculated one, made by putting other elements into a structure from the Materials Project or the Crystallography Open Database and relaxing it with the learned potential PET-OMat"}, "values": {"unscreened_plasma_energy_of_free_electrons_eV": 3.3, "least_unscreened_plasma_energy_over_polarisations_eV": 2.98, "polarisation_of_plasmon_and_onset": "across c", "lowest_plasmon_eV": 17.64, "interband_onset_eV": null, "reflectance_percent": {"450 nm": 30, "550 nm": 29, "633 nm": 31, "650 nm": 32}, "permittivity_at_633_nm": {"ε1": 3.8, "ε2": 7.5}, "dip_in_reflectance": {"wavelength_nm": 520, "reflectance_percent": 27}, "interband_ε2": {"0.5 eV": 23, "0.75 eV": 31, "1 eV": 18, "1.25 eV": 12, "1.5 eV": 7.1, "2 eV": 7.4, "3 eV": 8.2, "5 eV": 5.2}, "colour_CIELAB": {"L*": 61, "a*": 5, "b*": -1, "C*": 5}, "sunlight_absorbed_by_an_opaque_piece_percent": 58, "daylight_through_a_10_nm_film_percent": 52, "width_of_hyperbolic_range_eV": 0.0, "absorption_of_a_small_sphere_in_water_um2_per_um3": {"400 to 700 nm": 14, "700 to 1350 nm": 12}, "mean_interband_ε2_from_800_to_2500_nm": 19}, "ground_state": {"method": "r²SCAN", "program": "dft", "energy_above_hull_meV_per_atom": 39, "magnetic_order": "ferromagnetic", "kind_of_order_is_decided_in_this_method": false}, "notes_on_the_results": {"notes": ["The free electrons' plasma energy is 3.30 eV (3.4 across c and 3.0 along c). The plasmon is given for light polarised across c, where the crystal conducts best. That polarisation's ε₁ first rises through zero at 1.47 eV, but with an ε₂ of 7.1 that is too damped to count as a plasmon. The lowest zero that is sharp, or has little loss, is the plasmon at 17.64 eV. By axis, the lowest plasmons are: none under 8 eV (a zero at 1.47 eV is too damped) across c and 4.91 eV (a zero at 0.46 eV is too damped) along c.", "Up to 8 eV, the mean ε₂ of the transitions between bands has local peaks of 32 at 0.8 eV and 11 at 3.4 eV. For light polarised across c, the ε₂ of the transitions between bands is already over 1 at 0.3 eV, the lowest energy that is looked at, so no onset is given. A clear window, in which it stays under 1 just above the plasmon, is looked for only where the plasmon lies under 5 eV.", "Between 0.5 and 5 eV, a small sphere of it in water absorbs with its most prominent peak at 1.48 eV, where its cross-section for each volume is 18 μm² per μm³ and ε is −3.0 + 8.9i for the polarisation that absorbs most. By 5 eV that cross-section has risen further, to 49. The sphere's plasmon needs ε₁ near −3.5 and a small ε₂.", "From 4.36 eV to 4.91 eV, ε₁ is negative for one polarisation and positive for another, and that is the widest of several such stretches. But to count as hyperbolic it has to be larger in size than ε₂ in both, and no such range is 0.05 eV wide. Within that stretch it comes nearest at 4.72 eV, where ε is 2.4 + 4.9i across c and −1.7 + 6.5i along c.", "The remaining notes are on the crystal's structure and ground state.", "The magnetic order is undecided, since the lowest states are too close to rank with confidence. DFT often gives a metal weak moments that the real one lacks, so this one's may not be real."]}, "run_times": {"this_property": ["r²SCAN single point with independent-particle optics (6 atoms, 1,200 k-points, 300-point k-mesh for the optics, 73 bands, k·p interpolation between the k-points, spin-polarised): 59 s on 4 vCPUs (AMD EPYC)."]}}